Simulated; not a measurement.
{"formula": "Ba2MgSi2O7", "space_group": "P-42_1m", "property": "orbital make-up of the electronic states", "method": {"name": "r²SCAN, with Löwdin's projections of the states", "program": "our DFT code", "known_error": "In our tests on 61 crystals, our DFT code and VASP agreed within 0.05 eV on a centre and 1 point on a share nine times in ten, but another choice of orbitals often changes a share by 10 to 60% of itself, and typically moves a centre by 0.1 eV, or by 0.3 for an early metal's d and 0.7 for a metal's p."}, "notes": ["Our DFT code projects the states on free atoms' orbitals, made orthogonal by Löwdin's method, and our own script averages over energy, so counts and shares are approximate.", "A shell's centre is the mean energy of the middle 80% of its filled states, over all its element's atoms, and its marks are the means around their 10% and 90% points. Its count includes its share of the bonds, so a formally empty shell has one too.", "What a shell has below the lowest energy that is counted, as in the 2s bands of N, O and F, is left out, so its count can be short.", "Energies are from the valence-band top, and states are counted down to −12 eV, or −17 for Ba 5p. A shell may have gaps between its marks, so its centre is a mean and needn't be a level. Weight in a distant band can pull a mark far out, and the centre too.", "The shares of the highest filled and the lowest empty state are means over any states that are degenerate with them. Those within 0.3 eV can differ, since a flatter band nearby can outweigh that state.", "The empty d shell of Ba is projected on for the shares, and not for the counts.", "The d shell of Ba is wide enough to take in part of the neighbours' states, so its weight in the filled states can be too high.", "These states are calculated without spin–orbit coupling, which would split Ba 5p.", "The remaining notes are on the crystal's structure and ground state.", "The gap in r²SCAN is typically 20 to 30% too narrow, by our tests."], "caution": "Some of these results are doubtful; see the notes after them.", "structure": {"cell": {"a": 8.213, "c": 5.424}, "sites": [["Ba", "4e", 0.1647, 0.6647, 0.4899], ["Mg", "2a", 0, 0, 0], ["Si", "4e", 0.3629, 0.8629, 0.0448], ["O", "2c", 0, 0.5, 0.8617], ["O", "4e", 0.3593, 0.8593, 0.7487], ["O", "8f", 0.0778, 0.1944, 0.8226]], "relaxed_in": "r²SCAN", "starting_structure": "a calculated one from the Materials Project"}, "values": {"filled_shells": {"Ba 5p": {"electrons_per_atom": 5.9, "centre_eV": -9.84, "lower_mark_eV": -10.1, "upper_mark_eV": -8.7}, "Si 3p": {"electrons_per_atom": 0.9, "centre_eV": -3.37, "lower_mark_eV": -6.1, "upper_mark_eV": -1.5}, "O 2p": {"electrons_per_atom": 5.3, "centre_eV": -1.79, "lower_mark_eV": -4.7, "upper_mark_eV": -0.2}}, "shares_within_0.3_eV_of_the_valence_band_top_percent": {"O 2p": 95, "Ba 5d": 2, "the rest": 3}, "shares_within_0.3_eV_of_the_conduction_band_bottom_percent": {"Ba 5d": 15, "O 2p": 4, "Si 3p": 1, "the rest": 81}, "shares_of_the_highest_filled_state_percent": {"O 2p": 97, "Ba 5d": 1, "the rest": 2}, "shares_of_the_lowest_empty_state_percent": {"Ba 5d": 12, "O 2p": 2, "the rest": 86}}, "ground_state": {"method": "r²SCAN", "program": "our DFT code", "energy_above_hull_meV_per_atom": 0, "magnetic_order": "none"}, "notes_on_the_results": {"notes": ["The highest energy at which Ba 5p holds most of the states is −9.57 eV, and the next band begins 2.40 eV above that.", "The rest of the states lies in shells that aren't named, such as most elements' outer s, or in no orbital, as between the atoms. At the conduction-band bottom it is so large that the named shells are a poor description. Most metals' empty p shells aren't projected on, so their neighbours' counts and shares take in part of that weight."]}, "run_times": {"this_property": ["Our DFT code, r²SCAN single point with density of states, 2 runs (24 atoms, 45 k-points, 490-point k-mesh for the density of states): 22 s each on 16 vCPUs (AMD EPYC).", "Of these, the runs added for the analysis of the shells used 5.9 vCPU-minutes.", "Of these, the runs added for the analysis of the band edges used 5.9 vCPU-minutes."]}}